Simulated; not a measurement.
{"formula": "K2IF", "space_group": "P4/nmm", "property": "spin–orbit splittings at the band edges", "method": {"name": "r²SCAN with spin–orbit coupling", "program": "dft", "known_error": "In our tests on 11 semiconductors with no atom heavier than tellurium, r²SCAN's split-off energies were typically 5% under the measured ones (in Carrier and Wei, arXiv:cond-mat/0403409), while its gaps are usually too narrow, and its spin splittings have had only one test against measurement (Sakano et al., arXiv:1205.3005)."}, "notes": ["The bands, and so the gap, were made self-consistent with spin–orbit coupling, with no atom moved.", "The crystal has an inversion, which with time reversal keeps every level twofold, so no band's spins are split.", "The remaining notes are on the crystal's structure and ground state.", "The gap of a halide in r²SCAN+rVV10 is typically 25 to 35% too narrow, by our tests.", "With spin–orbit coupling a gap in r²SCAN+rVV10 is usually too narrow, so it needn't be nearer the real one than the gap without."], "structure": {"origin_choice": 2, "cell": {"a": 4.954, "c": 9.805}, "sites": [["K", "2a", 0.75, 0.25, 0], ["K", "2c", 0.25, 0.25, 0.3346], ["I", "2c", 0.25, 0.25, 0.6948], ["F", "2c", 0.25, 0.25, 0.0814]], "relaxed_in": "r²SCAN+rVV10", "starting_structure": "a calculated one from the Alexandria database"}, "values": {"r²SCAN_gap_without_the_coupling_eV": 5.02, "r²SCAN_gap_with_the_coupling_eV": 4.72, "valence_top_at": "Z", "conduction_bottom_at": "Γ", "valence_spin_splitting_meV": 0, "valence_spin_splitting_coefficient_α_eV_Å": 0, "conduction_spin_splitting_meV": 0, "conduction_spin_splitting_coefficient_α_eV_Å": 0}, "ground_state": {"method": "r²SCAN+rVV10", "program": "dft", "energy_above_hull_meV_per_atom": 3, "magnetic_order": "none"}, "notes_on_the_results": {"notes": ["Without the coupling, neither edge is a threefold level that lies clear of the other bands, so no split-off energy is given."]}, "run_times": {"this_property": ["r²SCAN single point, 2 runs (8 atoms): 8 s (75 k-points) and 11 s (192 k-points) on 4 vCPUs (Intel Xeon).", "r²SCAN single point with band energies, 2 runs (8 atoms, 75 k-points): 13 s (bands at 46 k-points) and 14 s (bands at 12 k-points) on 4 vCPUs (Intel Xeon).", "r²SCAN+SOC single point with band energies (8 atoms, 75 k-points, with a search for the band edges over many further k-points): 9 s on 16 vCPUs (Intel Xeon).", "Together these used 5.5 vCPU-minutes."]}}